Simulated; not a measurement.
{"formula": "Ta3PdCu", "space_group": "I4mm", "property": "optical response and colour of a metal", "method": {"name": "r²SCAN", "program": "dft", "known_error": "In our tests on 21 metals, its reflectance near 633 nm missed the measured one by 4 percentage points in the median, but by 19 to 28 in copper, TiN and AuAl₂, and in an earlier test by 38 in VN."}, "notes": ["The spectrum is that of independent particles, without local fields or spin–orbit coupling. The free electrons' damping isn't calculated, but taken as 0.1 eV. The transitions between bands are smeared by 0.1 eV, and their lifetimes, which would smooth peaks and dips, are left out.", "A reflectance is a flat surface's at normal incidence, and the colour is that of its mirror reflection in daylight. They and ε are means over polarisations. The film is free-standing and has that mean ε, and the sunlight is AM1.5G. The sphere is far smaller than the wavelength, and a value for a range is a mean over photon energy. The dip is the lowest clear local minimum from 390 to 750 nm, and its place is only rough.", "r²SCAN puts the filled d bands of Cu too high, so any transitions from them begin too low, in a true metal by some tenths of an eV.", "The lowest plasmon is taken as the first energy at which ε₁ rises through zero with an ε₂ under 2, or under 5 if that zero is sharp. The strongest peak of energy loss can lie far higher. Over 8 eV ε₁ often grazes zero, so the plasmon can be many eV wide, and another zero could have counted. Its energy hasn't been tested against measurement."], "structure": {"cell": {"a": 3.279, "c": 14.979}, "sites": [["Ta", "2a", 0, 0, 0], ["Ta", "2a", 0, 0, 0.2163], ["Ta", "2a", 0, 0, 0.6062], ["Pd", "2a", 0, 0, 0.816], ["Cu", "2a", 0, 0, 0.4069]], "relaxed_in": "r²SCAN", "starting_structure": "a guess, made by putting other elements into another crystal's structure, and relaxing or resizing it with learned potentials"}, "values": {"unscreened_plasma_energy_of_free_electrons_eV": 4.45, "least_unscreened_plasma_energy_over_polarisations_eV": 2.71, "polarisation_of_plasmon_and_onset": "across c", "lowest_plasmon_eV": 20.32, "interband_onset_eV": null, "reflectance_percent": {"450 nm": 51, "550 nm": 53, "633 nm": 55, "650 nm": 55}, "permittivity_at_633_nm": {"ε1": 5.6, "ε2": 24}, "dip_in_reflectance": {"wavelength_nm": 470, "reflectance_percent": 50}, "interband_ε2": {"0.5 eV": 76, "0.75 eV": 39, "1 eV": 27, "1.25 eV": 28, "1.5 eV": 19, "2 eV": 23, "3 eV": 22, "5 eV": 13}, "colour_CIELAB": {"L*": 78, "a*": 0, "b*": 2, "C*": 2}, "sunlight_absorbed_by_an_opaque_piece_percent": 42, "daylight_through_a_10_nm_film_percent": 19, "width_of_hyperbolic_range_eV": 0.0, "absorption_of_a_small_sphere_in_water_um2_per_um3": {"400 to 700 nm": 11, "700 to 1350 nm": 5.0}, "mean_interband_ε2_from_800_to_2500_nm": 34}, "ground_state": {"method": "r²SCAN", "program": "dft", "energy_above_hull_meV_per_atom": 0, "magnetic_order": "none"}, "notes_on_the_results": {"notes": ["The free electrons' plasma energy is 4.45 eV (5.1 across c and 2.7 along c). The plasmon is given for light polarised across c, where the crystal conducts best. That polarisation's ε₁ first rises through zero at 1.69 eV, but with an ε₂ of 21 that is too damped to count as a plasmon. The lowest zero that is sharp, or has little loss, is the plasmon at 20.32 eV.", "For light polarised across c, the ε₂ of the transitions between bands is already over 1 at 0.3 eV, the lowest energy that is looked at, so no onset is given. A clear window, in which it stays under 1 just above the plasmon, is looked for only where the plasmon lies under 5 eV.", "The absorption of a small sphere of it in water has no strong, clear peak between 0.5 and 5 eV, but rises to 42 μm² per μm³ by 5 eV. The sphere's plasmon needs ε₁ near −3.5 and a small ε₂.", "From 1.03 eV to 1.69 eV, ε₁ is negative for one polarisation and positive for another, and that is the widest of several such stretches. But to count as hyperbolic it has to be larger in size than ε₂ in both, and no such range is 0.05 eV wide. Within that stretch it comes nearest at 1.44 eV, where ε is −9.2 + 25i across c and 18 + 14i along c."]}, "run_times": {"this_property": ["r²SCAN single point with independent-particle optics (5 atoms, 800 k-points, 45 empty bands, k·p interpolation between the k-points): 13 min on 4 vCPUs (AMD EPYC)."]}}